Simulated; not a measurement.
{"formula": "YIrSi2", "space_group": "Cmcm", "property": "Mössbauer parameters", "of": {"nucleus": "193Ir"}, "method": {"name": "r²SCAN", "program": "dft", "known_error": "These runs use's own PAW data, which differ from the ground state's."}, "notes": ["Spin–orbit coupling is left out, which can move the gradients at and beside Ir. In our tests it moved some heavy elements' by next to nothing, and Bi's in Bi₂Se₃ by over half."], "caution": "The crystal's structure or ground state is in some doubt; see the notes after the results.", "values": {"sites": {"Ir": {"isomer_shift_mm_per_s": 1.14, "quadrupole_splitting_mm_per_s": 0.74, "Vzz_1e21_V_per_m2": 4.73, "asymmetry": 0.32, "Vzz_axis": "along a"}}}, "structure": {"cell": {"a": 4.118, "b": 16.686, "c": 4.166}, "sites": [["Y", "4c", 0, 0.1053, 0.25], ["Ir", "4c", 0, 0.3237, 0.25], ["Si", "4c", 0, 0.463, 0.25], ["Si", "4c", 0, 0.7488, 0.25]], "relaxed_in": "r²SCAN", "starting_structure": "a calculated one from the Alexandria database"}, "ground_state": {"method": "r²SCAN", "program": "dft", "energy_above_hull_meV_per_atom": 25, "magnetic_order": "none"}, "notes_on_the_results": {"notes": ["The parameters are for atoms at rest. Velocities are for the γ ray of 73 keV. The splitting has the sign of eQVzz, for the ground level's tabulated quadrupole moment Q of +751 mb (Stone, IAEA, INDC(NDS)-0833, 2021).", "At Ir, a coarser mesh of k-points changes the quadrupole splitting by 0.07 mm/s.", "By Löwdin's projections in the DFT code, Ir's d orbitals hold 8.17 electrons, and dxy + dx²−y² − (dxz + dyz)/2 − dz² is 0.00, with z along the axis of Vzz. These counts move charge from anions to cations, so they compare only between sites with like neighbours, and to about 0.03 electron. A positive imbalance makes Vzz more positive, but uneven p orbitals, which aren't counted, often outweigh it.", "The isomer shift is against Ir metal, from the density at the nucleus by a straight line that is fitted to the measured shifts of 7 sites. So few sites make the known error itself unsure, and five of them are complex ions, which we calculated in salts of our own choice.", "The remaining notes are on the crystal's structure and ground state.", "Another structure of this formula, one built by analogy with a form of YIrGe₂, in space group Immm, lies 8 meV per atom below the crystal."]}, "run_times": {"this_property": ["r²SCAN single point with electric field gradients (8 atoms, 2,750 k-points): 61 s on 4 vCPUs (Intel Xeon).", "r²SCAN single point with electric field gradients on a coarser k-mesh as a check (8 atoms, 1,296 k-points): 48 s on 4 vCPUs (Intel Xeon).", "r²SCAN single point (8 atoms, 576 k-points): 15 s on 4 vCPUs (Intel Xeon).", "Together these used 8.3 vCPU-minutes."]}}